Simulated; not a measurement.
{"formula": "Ba4In3Sn", "space_group": "Pmm2", "property": "plasma frequency and Fermi velocity", "method": {"name": "r²SCAN", "program": "The DFT code and BoltzTraP2 26.3.1", "known_error": "In our tests on 28 metals, its plasma frequencies missed the measured ones by 13% in the median and were mostly too high, most of all in the magnets Fe and FeSn, at 1.7 and 2.6 times the measured."}, "notes": ["BoltzTraP2 interpolated the bands from 294 irreducible k-points. The sums over the Fermi surface are at 300 K, without spin–orbit coupling. The plasma frequency is Drude's, unscreened. All electrons are taken to have one mean free path λ, which isn't calculated. Correlations that make electrons heavier are left out.", "These are the figures of the magnetic order that is given, and can change much with that order."], "caution": "The crystal's structure or ground state is in some doubt; see the notes after the results.", "structure": {"cell": {"a": 4.844, "b": 5.203, "c": 13.117}, "sites": [["Ba", "1a", 0, 0, 0], ["Ba", "1b", 0, 0.5, 0.4993], ["Ba", "1c", 0.5, 0, 0.2747], ["Ba", "1d", 0.5, 0.5, 0.7829], ["In", "1a", 0, 0, 0.706], ["In", "1b", 0, 0.5, 0.207], ["In", "1c", 0.5, 0, 0.5734], ["Sn", "1d", 0.5, 0.5, 0.069]], "relaxed_in": "r²SCAN", "starting_structure": "a calculated one from the Alexandria database"}, "values": {"plasma_frequency_eV": 1.51, "rms_fermi_velocity_1e5_m_per_s": 2.52, "resistivity_times_mean_free_path_1e-16_ohm_m2": 60.5, "lowest_plasma_frequency_eV": 0.67, "highest_plasma_frequency_eV": 1.81, "resistivity_times_mean_free_path_along_best_axis_1e-16_ohm_m2": 41.0, "resistivity_times_mean_free_path_along_worst_axis_1e-16_ohm_m2": 203, "spin_polarisation_of_current_percent": 18}, "ground_state": {"method": "r²SCAN", "program": "dft", "energy_above_hull_meV_per_atom": 49, "magnetic_order": "ferromagnetic", "kind_of_order_is_decided_in_this_method": false}, "notes_on_the_results": {"notes": ["The plasma frequency is 1.81 eV along b, 1.78 along a and 0.67 along c, with a root mean square of 1.51.", "The resistivity times λ is 41.0 × 10⁻¹⁶ Ω m² along b, 49.4 along a and 203 along c, with a harmonic mean of 60.5.", "The mean plasma frequency is 1.16 eV for the majority spin and 0.97 eV for the minority spin, which add in squares. In these sums the two spins have 0.24 and 0.33 states per eV and atom, with root-mean-square velocities of 2.97 and 2.13 × 10⁵ m/s. With one relaxation time, the current's spin polarisation is 18%, in favour of the majority spin.", "The remaining notes are on the crystal's structure and ground state.", "The magnetic order is undecided, since no order with opposed spins was tried. DFT often gives a metal weak moments that the real one lacks, so this one's may not be real."]}, "run_times": {"this_property": ["r²SCAN single point with band energies, 5 runs (8 atoms, 288 k-points, spin-polarised): from 34 s (bands at 54 k-points) to 67 s (bands at 320 k-points) on 16 vCPUs (AMD EPYC), summing to 4.4 min.", "BoltzTraP2, band interpolation and Boltzmann transport, 3 runs (8 atoms): from 2 s (11 bands, 54 irreducible k-points) to 3 s (12 bands, 294 irreducible k-points) on 4 vCPUs (Intel Xeon), summing to 7 s.", "Together these used 70 vCPU-minutes."]}}